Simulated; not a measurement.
{"formula": "Hf3TiO8", "space_group": "P-1", "property": "Seebeck coefficient against doping and temperature", "of": {"carriers": "holes"}, "method": {"name": "Boltzmann equation at a constant relaxation time, on HSE06's bands with spin–orbit coupling, as our own script fitted them to its levels and r²SCAN's", "program": "The DFT code and BoltzTraP2 26.3.1", "known_error": "In our only tests with gaps over 1 eV in r²SCAN, on three oxides and TiCoSb, whose gaps reach 2.2 eV, it fell short of all 14 measured coefficients, typically by a third. Our checks add no k-points between the lines that a note describes, so a value can occasionally be off by several times what they show, above all where many bands cross near an edge, as in a supercell."}, "notes": ["Each mass is that of one parabolic band with as many holes and the same conductivity or Seebeck coefficient.", "The values without an axis are for grains of all orientations side by side. In so low a symmetry the axes are the conductivity's principal ones, which are found anew at each doping and temperature.", "While one sign of carrier conducts, the coefficient depends on how the relaxation time changes with energy, and not on its length. The second set of values has scattering in proportion to the density of states, which in doped crystals missed measurements by more, nearly always falling short, and sometimes had the wrong sign.", "Doping only moves the Fermi level in the static crystal's bands, which is crude at 10²¹ per cm³. Phonon drag and polarons are left out, and whether the crystal can be so doped or so heated isn't calculated.", "The remaining notes are on the crystal's structure and ground state.", "In a wide-gap oxide of Ti, V, Nb, Ta, Mo or W, the gap in r²SCAN is typically 0 to 15% below the measured edge of absorption, by our tests."], "caution": "Some of these results are doubtful; see the notes after them.", "structure": {"cell": {"a": 5.044, "b": 5.26, "c": 10.203, "alpha": 90.66, "beta": 90.83, "gamma": 99.17}, "sites": [["Hf", "2i", 0.2154, 0.2859, 0.4804], ["Hf", "2i", 0.2183, 0.2916, 0.9786], ["Hf", "2i", 0.2201, 0.794, 0.7704], ["Ti", "2i", 0.2484, 0.7938, 0.2731], ["O", "2i", 0.0391, 0.0346, 0.6243], ["O", "2i", 0.0505, 0.0217, 0.1219], ["O", "2i", 0.0613, 0.533, 0.6248], ["O", "2i", 0.0633, 0.5293, 0.1342], ["O", "2i", 0.4273, 0.6471, 0.407], ["O", "2i", 0.426, 0.6567, 0.9168], ["O", "2i", 0.4337, 0.137, 0.3383], ["O", "2i", 0.4449, 0.16, 0.8323]], "relaxed_in": "r²SCAN", "starting_structure": "an ordered model of a disordered alloy, made by putting other elements into a structure from the Materials Project or the Crystallography Open Database and relaxing it with the learned potential PET-OMat"}, "values": {"net_doping_per_cm3": [1e+18, 1e+19, 1e+20, 1e+21], "seebeck_coefficient_microvolt_per_K": {"300 K": [685, 487, 290, 107], "600 K": [754, 556, 358, 163], "900 K": [792, 594, 396, 200]}, "seebeck_coefficient_with_scattering_by_density_of_states_microvolt_per_K": {"300 K": [647, 449, 255, 91], "600 K": [724, 526, 329, 138], "900 K": [760, 562, 364, 167]}, "seebeck_coefficient_by_axis_microvolt_per_K": {"best conducting": {"300 K": [683, 484, 288, 101], "600 K": [743, 544, 346, 148], "900 K": [779, 580, 382, 188]}, "second": {"300 K": [688, 490, 292, 106], "600 K": [750, 551, 353, 156], "900 K": [781, 583, 384, 183]}, "third": {"300 K": [686, 488, 295, 156], "600 K": [828, 630, 433, 245], "900 K": [868, 669, 471, 270]}}, "conductivity_over_relaxation_time_1e18_per_ohm_m_s": {"300 K": [0.01, 0.1, 1.1, 11], "600 K": [0.01, 0.1, 1.0, 9.8], "900 K": [0.0092, 0.092, 0.92, 8.8]}, "conductivity_over_relaxation_time_by_axis_1e18_per_ohm_m_s": {"best conducting": {"300 K": [0.016, 0.16, 1.6, 16], "600 K": [0.015, 0.15, 1.5, 14], "900 K": [0.013, 0.13, 1.2, 12]}, "second": {"300 K": [0.013, 0.13, 1.3, 13], "600 K": [0.013, 0.13, 1.3, 12], "900 K": [0.011, 0.11, 1.1, 10]}, "third": {"300 K": [0.0023, 0.023, 0.22, 2.2], "600 K": [0.003, 0.03, 0.31, 3.5], "900 K": [0.004, 0.04, 0.4, 4.4]}}, "fermi_level_below_the_valence_band_top_eV": {"300 K": [-0.14, -0.08, -0.02, 0.08], "600 K": [-0.33, -0.22, -0.09, 0.05], "900 K": [-0.55, -0.37, -0.19, 0.01]}, "conductivity_mass_in_electron_masses": {"300 K": [2.7, 2.7, 2.7, 2.7], "600 K": [2.8, 2.8, 2.8, 2.9], "900 K": [3.1, 3.1, 3.1, 3.2]}, "seebeck_mass_in_electron_masses": {"300 K": [4.4, 4.4, 4.4, 3.9], "600 K": [3.8, 3.8, 3.7, 3.5], "900 K": [3.4, 3.4, 3.4, 3.2]}, "highest_power_factor_over_relaxation_time_1e10_W_per_m_K2_s": {"300 K": 14, "600 K": 26, "900 K": 35}, "doping_at_that_power_factor_per_cm3": {"300 K": 5e+20, "600 K": 9e+20, "900 K": 1e+21}, "seebeck_coefficient_at_that_power_factor_microvolt_per_K": {"300 K": 153, "600 K": 169, "900 K": 200}, "gap_of_these_bands_eV": 4.58}, "ground_state": {"method": "r²SCAN", "program": "dft", "energy_above_hull_meV_per_atom": 27, "magnetic_order": "none"}, "notes_on_the_results": {"notes": ["The bands are r²SCAN's, corrected by a fit to HSE06's own levels at 40 k-points. Near the edges the fit misses a point that is left out of it by about 7 meV, on average.", "The bands have a gap of 4.58 eV, against a gap of 3.33 eV in r²SCAN with spin–orbit coupling.", "Within 0.3 eV of their top, the valence bands have maxima at Γ (one valley), at Γ (one valley, 0.12 eV lower), at the zone-boundary point k = (0, 0, 0.5) (one valley, 0.23 eV lower) and at the zone-boundary point k = (0, 0, 0.5) (one valley, 0.28 eV lower). Here k is in the reciprocal axes of the conventional cell. Valleys with a barrier of under 15 meV between them count as one. Where two bands cross, the interpolation can make the crossing look like a valley.", "The sums count the calculated bands' states within 1.2 eV of the band edges, with BoltzTraP2's limit on the Fermi function's argument (fd._FD_XMAX) set to 60. For the second set, our script finds the mean squared velocity at each energy in bins of 0.005 meV, on up to eight randomly shifted k-meshes.", "BoltzTraP2 interpolated the bands from 1,764 k-points that symmetry leaves distinct, and misses further points near the edges by about 1 meV. The crystal's lattice planes lie up to 10.2 Å apart, so each k-point near a band edge was put on a line of 16 across the zone, at right angles to those planes. As a check, the sums were repeated with lines of half as many, and with a Fourier series that is smoother from one line to the next, each time with other random shifts. That changes the given tables of Seebeck coefficients and conductivities by 2% or less, with a coefficient's size taken as at least 86 μV/K and at most 500.", "The highest power factor is sought among the dopings of 10¹⁷ to 10²¹ per cm³ that give the coefficient the carriers' own sign, and leave the Fermi level within 0.5 eV of the gap. At 900 K it is still rising at one of those limits."]}, "run_times": {"this_property": ["r²SCAN+SOC single point with band energies, 36 runs (24 atoms, 40 k-points): from 28 s (bands at 7 k-points) to 4.5 min (bands at 57 k-points) on 16 vCPUs, summing to 65 min.", "Gaussian-process model of a hybrid's correction to the bands, 3 runs: 2 to 4 s each on 4 vCPUs (AMD EPYC), summing to 9 s.", "HSE06+SOC single point with band energies, 5 runs (24 atoms, 16 k-points, bands at 6 k-points, light settings): 1.9 to 2.4 min each on 32 vCPUs (AMD EPYC), summing to 11 min.", "BoltzTraP2, band interpolation and Boltzmann transport, 3 runs (24 atoms, 19 bands): from 54 s (884 irreducible k-points) to 88 s (1,764 irreducible k-points) on 4 vCPUs (Intel Xeon), summing to 3.7 min.", "BoltzTraP2, band interpolation and search for valleys (24 atoms, 19 bands, 350 irreducible k-points): 7 s on 4 vCPUs (Intel Xeon).", "Together these used 24 vCPU-hours."]}}